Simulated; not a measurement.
{"material": "La₃In on Si(001)", "family": "metallic compounds on silicon and germanium", "design": {"semiconductor": "Si", "face": "(001)", "contact": "La3In"}, "name": "La₃In on Si(001)", "semiconductor": "Si", "semiconductor_face": "(001)", "contact": "La3In", "contact_structure": "relaxed from COD 1538828", "contact_space_group": "Pm-3m", "spin": "none, so any magnetic order is left out", "terminating_element": null, "segregated_element": null, "method": "Periodic cells of alternating semiconductor and contact, each with two interfaces and its own orientation of the contact, which takes the strain. The learned potential PET-MAD chose each cell's endings and arrangement. Our DFT code then relaxed all but the semiconductor's middle in r²SCAN (PAW, 480 eV). A barrier joins r²SCAN's Fermi level to the bulk's HSE06 band edges through the electrostatic potential in that middle, with spin–orbit coupling in the valence edge. It and the interface energy are means of the cell's two interfaces. The interface energy is against the bulk semiconductor and the strained contact, whose strain energy is the learned potential's, at the chemical potentials given, and against the pure element for any added atoms. A relaxation has settled once its forces are under 0.12 eV/Å and the next step promises under 0.03 eV, or once they are under 0.35 eV/Å and two steps have gained under 0.03 eV.", "check_against_measurements": {"summary": "This method failed its comparison with measurements on such contacts. Against published barriers of 12 compound contacts on Si and Ge, half of them sputtered nitrides and most with one reading, it was 0.30 eV off (root mean square). The difference between two contacts was 0.36 eV off, which is worse than the 0.26 eV of predicting none, and had the right sign in only 7 of 18 pairs that differ by 0.2 eV or more. Three of the nitrides, including the worst miss, had an amorphous layer at the interface, which the calculation lacks, but it fails without them too. SiGe and interface energies are unchecked. So these values are this method's, and aren't known to be a real contact's.", "properties": {}}, "notes": ["every interface is clean and at 0 K; the search lets the outer 3 to 4 Å of each crystal mix, which for a reactive metal can take up most or all of the contact, as that may be only 11 Å thick", "the search is short and can miss the lowest arrangement, and the barriers have no image lowering or band bending", "the k-mesh is shifted to leave out the zone's centre, so states at a band's very edge aren't sampled; a negative barrier means that the Fermi level lies in the band, and its size is rough", "VASP supplied the band edges' small steps from the k-mesh to the true extrema, and the spin–orbit shift"], "caution": "Some of these results are doubtful; see the notes after them.", "electron_barrier_eV": 0.1, "hole_barrier_eV": 1.02, "hse06_band_gap_eV": 1.12, "interface_energy_J_per_m2": -0.39, "values_are": "means over the cells", "cells_without_a_result": 0, "barrier_standard_error_eV": 0.14, "barrier_standard_error_is": "from the 0.14 eV by which such a contact's cells usually scatter", "chemical_potentials_against_the_elements_eV": {"Si": 0.0, "La": -0.26, "In": -0.79}, "cells": [{"contact_face": "(100)", "contact_strains_percent": [-4.1, -4.1], "area_angstrom2": 118.4, "formula": "In15La52Si137", "electron_barrier_eV": 0.1, "hole_barrier_eV": 1.02, "interface_energy_J_per_m2": -0.39, "rough_electron_barriers_at_the_semiconductors_upper_and_lower_faces_from_the_field_in_its_middle_eV": [0.04, 0.17], "k_mesh": [4, 4, 1], "largest_force_eV_per_angstrom": 0.119, "relaxation_settled": true, "thickest_mixed_layer_angstrom": 4.1, "contact_atoms": 67, "contact_atoms_over_3.6_angstrom_from_the_semiconductors": 37, "structure_from_the_learned_potential": {"lattice_angstrom": [[7.693, 7.693, 0.0], [-7.693, 7.693, 0.0], [-3.214, 2.341, 41.038]], "species": ["In", "In", "In", "In", "In", "La", "La", "La", "La", "La", "Si", "Si", "La", "La", "La", "La", "La", "La", "La", "La", "Si", "Si", "Si", "Si", "Si", "Si", "Si", "Si", "Si", "Si", "Si", "Si", "Si", "Si", "Si", "Si", "Si", "Si", "Si", "Si", "Si", "Si", "Si", "Si", "Si", "Si", "Si", "Si", "Si", "Si", "Si", "Si", "Si", "Si", "Si", "Si", "Si", "Si", "Si", "Si", "Si", "Si", "Si", "Si", "Si", "Si", "Si", "Si", "Si", "Si", "Si", "Si", "Si", "Si", "Si", "Si", "Si", "Si", "Si", "Si", "Si", "Si", "Si", "Si", "Si", "Si", "Si", "Si", "Si", "Si", "Si", "Si", "Si", "Si", "Si", "Si", "Si", "Si", "Si", "Si", "Si", "Si", "Si", "Si", "Si", "Si", "Si", "Si", "Si", "Si", "Si", "Si", "Si", "Si", "Si", "Si", "Si", "Si", "Si", "Si", "Si", "Si", "Si", "Si", "Si", "Si", "Si", "Si", "Si", "Si", "Si", "Si", "Si", "Si", "Si", "Si", "Si", "Si", "Si", "Si", "La", "Si", "Si", "Si", "Si", "Si", "Si", "Si", "Si", "Si", "Si", "Si", "Si", "Si", "La", "La", "La", "La", "La", "La", "La", "La", "Si", "Si", "La", "La", "La", "La", "In", "In", "In", "In", "In", "La", "La", "La", "La", "La", "La", "La", "La", "La", "La", "La", "In", "In", "In", "In", "In", "La", "La", "La", "La", "La", "La", "La", "La", "La", "La", "La", "La", "La", "La", "La"], "cartesian_positions_angstrom": [[1.161, 7.273, -16.372], [5.549, 5.601, -16.253], [-0.396, 2.42, -16.129], [-3.576, 8.635, -15.999], [2.644, 11.684, -16.017], [4.233, 8.625, -16.334], [-6.831, 7.022, -15.789], [2.702, 4.026, -15.784], [-0.494, 10.336, -15.745], [-1.765, 5.709, -15.607], [-0.233, 7.816, -14.005], [0.105, 4.032, -13.923], [-5.7, 9.414, -13.467], [2.145, 6.056, -13.373], [2.135, 13.291, -13.062], [2.037, 9.709, -13.066], [-1.973, 13.414, -12.83], [-2.17, 9.59, -12.669], [-1.798, 2.023, -12.807], [-1.813, 5.793, -12.312], [0.008, 11.52, -11.725], [-7.57, 7.648, -11.736], [3.913, 7.744, -11.546], [0.257, 7.754, -11.605], [0.629, 3.868, -11.546], [3.304, 3.839, -11.521], [-4.069, 7.676, -11.466], [3.834, 11.515, -11.447], [0.058, 13.441, -10.302], [0.076, 9.679, -10.26], [3.786, 5.792, -10.218], [0.1, 1.864, -10.281], [0.184, 5.815, -10.177], [3.827, 9.6, -10.13], [-3.97, 9.619, -10.135], [-3.943, 5.761, -10.091], [-1.901, 13.444, -8.948], [-1.915, 9.632, -8.933], [-1.865, 1.931, -8.904], [-1.877, 5.774, -8.906], [1.914, 9.622, -8.79], [1.854, 13.448, -8.772], [1.986, 5.81, -8.723], [1.875, 1.911, -8.742], [5.788, 7.681, -7.553], [-1.912, 11.543, -7.541], [-1.913, 7.709, -7.543], [-1.896, 3.848, -7.526], [1.907, 11.531, -7.438], [1.919, 3.852, -7.43], [1.924, 7.73, -7.414], [-5.796, 7.675, -7.426], [-0.031, -0.006, -6.112], [-0.013, 3.852, -6.11], [3.867, 11.54, -6.133], [-3.829, 7.69, -6.133], [-3.819, 11.537, -6.128], [3.883, 7.7, -6.127], [-0.023, 7.698, -6.116], [-0.023, 11.536, -6.117], [0.0, 1.923, -4.76], [0.0, 5.77, -4.76], [-3.846, 5.77, -4.76], [-3.846, 9.616, -4.76], [3.846, 5.77, -4.76], [3.846, 9.616, -4.76], [0.0, 9.616, -4.76], [0.0, 13.462, -4.76], [-5.77, 5.77, -3.4], [1.923, 1.923, -3.4], [-1.923, 1.923, -3.4], [-1.923, 5.77, -3.4], [-1.923, 9.616, -3.4], [5.77, 5.77, -3.4], [1.923, 5.77, -3.4], [1.923, 9.616, -3.4], [-5.77, 7.693, -2.04], [1.923, 3.846, -2.04], [-1.923, 3.846, -2.04], [-1.923, 7.693, -2.04], [-1.923, 11.539, -2.04], [5.77, 7.693, -2.04], [1.923, 7.693, -2.04], [1.923, 11.539, -2.04], [3.846, 11.539, -0.68], [-3.846, 7.693, -0.68], [0.0, 0.0, -0.68], [0.0, 3.846, -0.68], [0.0, 7.693, -0.68], [0.0, 11.539, -0.68], [3.846, 3.846, -0.68], [3.846, 7.693, -0.68], [-3.846, 5.77, 0.68], [-3.846, 9.616, 0.68], [0.0, 1.923, 0.68], [0.0, 5.77, 0.68], [0.0, 9.616, 0.68], [0.0, 13.462, 0.68], [3.846, 5.77, 0.68], [3.846, 9.616, 0.68], [-1.923, 1.923, 2.04], [-1.923, 5.77, 2.04], [1.923, 13.462, 2.04], [-5.77, 9.616, 2.04], [1.923, 5.77, 2.04], [1.923, 9.616, 2.04], [-1.923, 9.616, 2.04], [5.77, 5.77, 2.04], [-1.923, 3.846, 3.4], [-1.923, 7.693, 3.4], [-5.77, 7.693, 3.4], [1.923, 3.846, 3.4], [1.923, 7.693, 3.4], [1.923, 11.539, 3.4], [-1.923, 11.539, 3.4], [5.77, 7.693, 3.4], [0.0, 0.0, 4.76], [0.0, 3.846, 4.76], [-3.846, 3.846, 4.76], [-3.846, 7.693, 4.76], [3.846, 3.846, 4.76], [3.846, 7.693, 4.76], [0.0, 7.693, 4.76], [0.0, 11.539, 4.76], [0.048, 1.927, 6.145], [0.024, 5.802, 6.124], [-3.963, 5.79, 6.082], [-3.922, 9.59, 6.184], [3.944, 5.742, 6.031], [3.875, 9.642, 6.069], [0.015, 9.576, 6.22], [0.022, 13.456, 6.116], [-1.909, 2.005, 7.411], [-2.055, 5.874, 7.374], [-1.889, 13.414, 7.454], [2.105, 5.748, 7.394], [2.078, 9.574, 7.543], [-5.828, 5.836, 7.558], [-2.031, 9.53, 7.59], [-5.826, 9.534, 7.671], [0.167, 7.534, 8.784], [5.272, 7.728, 8.56], [-1.907, 4.017, 8.702], [2.981, 7.558, 8.84], [2.026, 11.548, 8.817], [2.049, 3.934, 8.842], [-1.918, 11.489, 8.87], [-2.62, 7.575, 8.969], [-6.261, 7.604, 9.118], [0.028, 4.398, 9.988], [-3.733, 3.899, 10.169], [0.13, 11.222, 10.223], [3.879, 4.009, 10.413], [-4.295, 7.66, 10.552], [-1.609, 1.836, 10.78], [-1.605, 13.744, 10.815], [-2.002, 9.477, 11.276], [2.402, 9.358, 11.325], [1.536, 2.124, 11.304], [-2.008, 5.78, 11.713], [1.964, 5.942, 11.769], [1.844, 13.225, 11.745], [4.463, 7.474, 12.944], [0.103, 8.154, 12.978], [4.149, 4.455, 13.77], [-5.0, 7.977, 13.745], [0.56, 11.189, 13.838], [-2.136, 2.195, 14.262], [-0.6, 14.487, 13.959], [-3.93, 4.938, 14.536], [1.049, 3.382, 14.384], [2.32, 8.012, 14.607], [-1.995, 9.226, 14.61], [-0.757, 6.11, 14.977], [-3.293, 7.186, 17.283], [2.966, 10.381, 17.22], [2.01, 5.47, 17.218], [0.339, 0.883, 17.054], [-1.41, 11.847, 17.234], [-1.441, 3.788, 16.829], [4.872, 7.322, 16.508], [-4.306, 10.116, 16.734], [1.206, 13.342, 16.533], [0.203, 8.874, 17.126], [-3.675, 4.841, 19.671], [2.441, 7.936, 19.635], [0.892, 3.226, 19.606], [-0.646, 14.144, 19.635], [-2.169, 9.495, 19.69], [-0.653, 6.336, 19.272], [5.5, 9.455, 19.684], [3.964, 4.888, 19.542], [-5.255, 7.874, 19.625], [0.946, 11.117, 20.045], [-2.821, 7.074, 22.166], [3.522, 10.198, 22.024], [1.49, 5.536, 22.061], [0.047, 0.89, 22.357], [-1.461, 11.994, 22.184], [-1.219, 4.119, 22.586], [4.638, 6.972, 22.56], [-4.626, 10.24, 22.438], [1.874, 13.651, 22.616], [0.112, 8.602, 22.26]]}, "structure_relaxed_in_r2scan": {"lattice_angstrom": [[7.693, 7.693, 0.0], [-7.693, 7.693, 0.0], [-3.262, 2.339, 41.134]], "species": ["In", "In", "In", "In", "In", "La", "La", "La", "La", "La", "Si", "Si", "La", "La", "La", "La", "La", "La", "La", "La", "Si", "Si", "Si", "Si", "Si", "Si", "Si", "Si", "Si", "Si", "Si", "Si", "Si", "Si", "Si", "Si", "Si", "Si", "Si", "Si", "Si", "Si", "Si", "Si", "Si", "Si", "Si", "Si", "Si", "Si", "Si", "Si", "Si", "Si", "Si", "Si", "Si", "Si", "Si", "Si", "Si", "Si", "Si", "Si", "Si", "Si", "Si", "Si", "Si", "Si", "Si", "Si", "Si", "Si", "Si", "Si", "Si", "Si", "Si", "Si", "Si", "Si", "Si", "Si", "Si", "Si", "Si", "Si", "Si", "Si", "Si", "Si", "Si", "Si", "Si", "Si", "Si", "Si", "Si", "Si", "Si", "Si", "Si", "Si", "Si", "Si", "Si", "Si", "Si", "Si", "Si", "Si", "Si", "Si", "Si", "Si", "Si", "Si", "Si", "Si", "Si", "Si", "Si", "Si", "Si", "Si", "Si", "Si", "Si", "Si", "Si", "Si", "Si", "Si", "Si", "Si", "Si", "Si", "Si", "Si", "La", "Si", "Si", "Si", "Si", "Si", "Si", "Si", "Si", "Si", "Si", "Si", "Si", "Si", "La", "La", "La", "La", "La", "La", "La", "La", "Si", "Si", "La", "La", "La", "La", "In", "In", "In", "In", "In", "La", "La", "La", "La", "La", "La", "La", "La", "La", "La", "La", "In", "In", "In", "In", "In", "La", "La", "La", "La", "La", "La", "La", "La", "La", "La", "La", "La", "La", "La", "La"], "cartesian_positions_angstrom": [[1.069, 7.203, -16.401], [5.591, 5.537, -16.312], [-0.426, 2.388, -16.197], [-3.59, 8.669, -16.138], [2.647, 11.654, -16.071], [4.205, 8.572, -15.98], [-6.737, 7.013, -16.144], [2.619, 4.038, -15.976], [-0.475, 10.28, -15.832], [-1.892, 5.629, -15.629], [-0.29, 7.788, -14.069], [0.11, 3.945, -13.944], [-5.766, 9.288, -13.492], [2.144, 6.069, -13.38], [2.116, 13.309, -13.007], [1.994, 9.738, -13.041], [-1.853, 13.486, -12.936], [-2.193, 9.568, -12.685], [-1.893, 1.988, -12.896], [-1.794, 5.761, -12.332], [-0.034, 11.534, -11.678], [-7.6, 7.673, -11.688], [3.879, 7.714, -11.586], [0.211, 7.754, -11.639], [0.643, 3.848, -11.557], [3.231, 3.816, -11.529], [-4.036, 7.675, -11.46], [3.844, 11.502, -11.441], [0.013, 13.465, -10.268], [0.044, 9.661, -10.253], [3.77, 5.779, -10.238], [0.088, 1.887, -10.263], [0.175, 5.814, -10.185], [3.858, 9.558, -10.142], [-3.964, 9.624, -10.13], [-3.908, 5.751, -10.09], [-1.93, 13.448, -8.925], [-1.93, 9.652, -8.902], [-1.867, 1.913, -8.878], [-1.866, 5.773, -8.878], [1.915, 9.604, -8.82], [1.868, 13.452, -8.794], [1.973, 5.801, -8.737], [1.874, 1.906, -8.747], [5.779, 7.67, -7.521], [-1.911, 11.556, -7.508], [-1.914, 7.717, -7.539], [-1.901, 3.84, -7.523], [1.925, 11.525, -7.465], [1.904, 3.847, -7.433], [1.912, 7.723, -7.42], [-5.785, 7.671, -7.43], [-0.023, -0.009, -6.109], [-0.023, 3.851, -6.104], [3.871, 11.541, -6.131], [-3.824, 7.689, -6.129], [-3.836, 11.537, -6.125], [3.866, 7.701, -6.121], [-0.029, 7.698, -6.112], [0.001, 11.536, -6.119], [0.0, 1.923, -4.76], [0.0, 5.77, -4.76], [-3.846, 5.77, -4.76], [-3.846, 9.616, -4.76], [3.846, 5.77, -4.76], [3.846, 9.616, -4.76], [0.0, 9.616, -4.76], [0.0, 13.462, -4.76], [-5.77, 5.77, -3.4], [1.923, 1.923, -3.4], [-1.923, 1.923, -3.4], [-1.923, 5.77, -3.4], [-1.923, 9.616, -3.4], [5.77, 5.77, -3.4], [1.923, 5.77, -3.4], [1.923, 9.616, -3.4], [-5.77, 7.693, -2.04], [1.923, 3.846, -2.04], [-1.923, 3.846, -2.04], [-1.923, 7.693, -2.04], [-1.923, 11.539, -2.04], [5.77, 7.693, -2.04], [1.923, 7.693, -2.04], [1.923, 11.539, -2.04], [3.846, 11.539, -0.68], [-3.846, 7.693, -0.68], [0.0, 0.0, -0.68], [0.0, 3.846, -0.68], [0.0, 7.693, -0.68], [0.0, 11.539, -0.68], [3.846, 3.846, -0.68], [3.846, 7.693, -0.68], [-3.846, 5.77, 0.68], [-3.846, 9.616, 0.68], [0.0, 1.923, 0.68], [0.0, 5.77, 0.68], [0.0, 9.616, 0.68], [0.0, 13.462, 0.68], [3.846, 5.77, 0.68], [3.846, 9.616, 0.68], [-1.923, 1.923, 2.04], [-1.923, 5.77, 2.04], [1.923, 13.462, 2.04], [-5.77, 9.616, 2.04], [1.923, 5.77, 2.04], [1.923, 9.616, 2.04], [-1.923, 9.616, 2.04], [5.77, 5.77, 2.04], [-1.923, 3.846, 3.4], [-1.923, 7.693, 3.4], [-5.77, 7.693, 3.4], [1.923, 3.846, 3.4], [1.923, 7.693, 3.4], [1.923, 11.539, 3.4], [-1.923, 11.539, 3.4], [5.77, 7.693, 3.4], [0.0, 0.0, 4.76], [0.0, 3.846, 4.76], [-3.846, 3.846, 4.76], [-3.846, 7.693, 4.76], [3.846, 3.846, 4.76], [3.846, 7.693, 4.76], [0.0, 7.693, 4.76], [0.0, 11.539, 4.76], [0.056, 1.925, 6.132], [0.04, 5.803, 6.136], [-3.947, 5.789, 6.104], [-3.91, 9.598, 6.156], [3.932, 5.744, 6.049], [3.888, 9.638, 6.058], [0.007, 9.58, 6.188], [0.037, 13.454, 6.119], [-1.897, 1.97, 7.397], [-2.027, 5.845, 7.391], [-1.882, 13.382, 7.436], [2.115, 5.77, 7.443], [2.074, 9.574, 7.479], [-5.826, 5.836, 7.581], [-2.034, 9.526, 7.56], [-5.806, 9.536, 7.621], [0.18, 7.58, 8.867], [5.291, 7.694, 8.544], [-1.912, 3.971, 8.704], [2.999, 7.647, 8.84], [1.98, 11.494, 8.799], [2.049, 3.912, 8.824], [-1.933, 11.472, 8.859], [-2.617, 7.584, 8.954], [-6.266, 7.66, 9.082], [0.025, 4.358, 10.009], [-3.743, 3.8, 10.16], [0.109, 11.143, 10.226], [3.872, 4.083, 10.404], [-4.308, 7.667, 10.493], [-1.549, 1.772, 10.749], [-1.589, 13.686, 10.865], [-2.07, 9.487, 11.315], [2.398, 9.347, 11.486], [1.635, 2.2, 11.345], [-2.063, 5.697, 11.744], [1.919, 5.937, 11.885], [1.829, 13.205, 11.554], [4.446, 7.406, 13.006], [0.019, 8.094, 13.002], [4.101, 4.41, 13.829], [-5.175, 7.973, 13.917], [0.512, 11.057, 13.919], [-2.221, 2.17, 14.282], [-0.695, 14.367, 14.108], [-4.012, 4.932, 14.548], [0.953, 3.355, 14.451], [2.276, 7.992, 14.663], [-2.13, 9.178, 14.672], [-0.794, 6.115, 15.07], [-3.395, 7.134, 17.233], [3.033, 10.248, 17.115], [1.903, 5.506, 17.087], [0.194, 0.863, 17.146], [-1.541, 11.813, 17.204], [-1.524, 3.856, 17.04], [4.806, 7.24, 16.705], [-4.459, 10.22, 16.98], [1.208, 13.32, 16.669], [0.092, 8.798, 17.218], [-3.752, 4.802, 19.725], [2.386, 7.906, 19.698], [0.865, 3.269, 19.677], [-0.701, 14.113, 19.71], [-2.252, 9.47, 19.733], [-0.688, 6.377, 19.446], [5.477, 9.465, 19.818], [3.942, 4.908, 19.698], [-5.315, 7.858, 19.668], [0.867, 11.055, 19.723], [-3.039, 7.044, 22.292], [3.02, 10.204, 22.221], [1.587, 5.51, 22.248], [0.199, 0.911, 22.43], [-1.384, 11.822, 22.256], [-1.418, 4.116, 22.42], [4.732, 7.092, 22.483], [-4.61, 10.255, 22.412], [1.74, 13.335, 22.621], [-0.027, 8.718, 22.369]]}}], "notes_on_the_results": {"notes": ["the chemical potentials given are in the middle of the range that the two crystals allow; the search could add or remove atoms at those, as if from a reservoir, and the interface energy includes what that gained; had the two crystals been their only source, with pure elements left over, the same cells would give about −0.3 J/m², or less if those elements reacted in turn", "at electron barriers under 0.11 eV the Fermi level is inside r²SCAN's own conduction band, whose electrons may hold the barrier up", "in its cell the two crystals have mixed, so the interface isn't abrupt: the barrier there is that of the mixed layer found, and not of the contact's own crystal and face, and the interface energy includes the heat of that reaction, as far as this thin cell and short search let it go"]}, "run_times": ["structure search with the learned potential PET-MAD (204 atoms): 862 s on 16 vCPUs (AMD EPYC).", "r²SCAN relaxation in our DFT code (204 atoms): 748 s on 16 vCPUs (AMD EPYC).", "r²SCAN single point in our DFT code (204 atoms): 583 s on 60 vCPUs (AMD EPYC)."]}